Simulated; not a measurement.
{"formula": "GaAl3P4", "space_group": "P-43m", "property": "refractive index and optical absorption", "method": {"name": "r²SCAN by independent particles, moved to HSE06's gap, without excitons, local fields, phonons or spin–orbit coupling", "program": "dft", "known_error": "In our tests on 54 crystals with direct gaps over 1.2 eV, it missed the refractive index measured below the gap by 3% on average, while Abbe numbers were about a quarter too high, and absorption near the edge was often only half the measured."}, "notes": ["The onsets share the error of HSE06's gap. In our tests on 150 semiconductors to which it gave 1 to 4 eV, HSE06 missed the measured gap by 0.3 eV on average, and was up to about 1 eV too narrow in ionic ones.", "The remaining notes are on the crystal's structure and ground state.", "The gap in r²SCAN is typically 20 to 30% too narrow, by our tests."], "caution": "Some of these results are doubtful; see the notes after them.", "structure": {"cell": {"a": 5.474}, "sites": [["Ga", "1a", 0, 0, 0], ["Al", "3c", 0, 0.5, 0.5], ["P", "4e", 0.2502, 0.2502, 0.2502]], "relaxed_in": "r²SCAN", "starting_structure": "an ordered model of a disordered alloy, made by putting other elements into a structure from the Materials Project or the Crystallography Open Database and relaxing it with the learned potential PET-OMat"}, "values": {"refractive_index_at_long_wavelengths": 2.77, "electronic_permittivity": 7.67, "refractive_index_at_589_nm": 2.98, "abbe_number": null, "onset_of_direct_absorption_at_1_per_μm_eV": 3.29, "onset_above_band_gap_eV": 0.98, "onset_of_direct_absorption_at_10_per_μm_eV": 3.87, "direct_absorption_at_589_nm_per_μm": 0, "efficiency_of_an_ideal_solar_cell_0.5_μm_thick_by_direct_absorption_percent": 8.3}, "ground_state": {"method": "r²SCAN", "program": "dft", "energy_above_hull_meV_per_atom": 3, "magnetic_order": "none"}, "notes_on_the_results": {"notes": ["Every transition is moved up by 0.36 eV, which makes the least direct gap 2.31 eV, as in HSE06. That is also its band gap.", "The transition across r²SCAN's least direct gap, at Γ, is weak: its Kane energy 2|p|²/m is 0.02 eV, as a mean over polarisations. Several states lie at each end, and the Kane energy is summed over those at one end. The first transition at that point whose mean Kane energy is 1 eV or more lies 0.07 eV higher.", "Direct absorption that is under 1 per μm, but can still matter in a thick piece, begins at the least direct gap of 2.31 eV.", "Up to 9 eV, the mean ε₂, smoothed, has peaks of 29 at 5.1 eV and 15 at 6.3 eV.", "The index rises by 0.1684 from 656 to 486 nm, for an Abbe number of 11.7, which doesn't count, since the crystal absorbs at or near those wavelengths.", "Sunlight (AM1.5G) offers 8.8 mA/cm² above the band gap of 2.31 eV, of which a film 500 nm thick on a mirror, with no reflection at its front, absorbs 4.5. With only the radiative loss of a perfect absorber with that gap, a film's efficiency would be 8.3%."]}, "run_times": {"this_property": ["HSE06 single point with band energies (8 atoms, 54 k-points, bands at 1 k-point): 12 s on 16 vCPUs (Intel Xeon).", "r²SCAN single point with independent-particle optics, 2 runs (8 atoms, 5×5×5 k-mesh): 6 s (1 k-point for the optics, 14 empty bands) and 15 s (32 empty bands) on 4 vCPUs (Intel Xeon).", "Together these used 4.6 vCPU-minutes."]}}